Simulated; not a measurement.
{"formula": "Sr3TcH7", "space_group": "P6_3/mmc", "property": "refractive index and optical absorption", "method": {"name": "r²SCAN by independent particles, moved to HSE06's gap, without excitons, local fields, phonons or spin–orbit coupling", "program": "dft", "known_error": "In our tests on 54 crystals with direct gaps over 1.2 eV, it missed the refractive index measured below the gap by 3% on average, while Abbe numbers were about a quarter too high, and absorption near the edge was often only half the measured."}, "notes": ["The onsets share the error of HSE06's gap. In our tests on 150 semiconductors to which it gave 1 to 4 eV, HSE06 missed the measured gap by 0.3 eV on average, and was up to about 1 eV too narrow in ionic ones.", "The remaining notes are on the crystal's structure and ground state.", "The gap in r²SCAN is typically 20 to 30% too narrow, by our tests."], "structure": {"cell": {"a": 5.473, "c": 12.898}, "sites": [["Sr", "2b", 0, 0, 0.25], ["Sr", "4f", "1/3", "2/3", 0.0622], ["Tc", "2a", 0, 0, 0], ["H", "2c", "1/3", "2/3", 0.25], ["H", "12k", 0.1523, 0.3046, 0.5839]], "relaxed_in": "r²SCAN", "starting_structure": "a guess, made by putting other elements into a known structure and scaling its cell"}, "values": {"refractive_index_at_long_wavelengths": 2.03, "electronic_permittivity": 4.14, "refractive_index_at_589_nm": 2.17, "refractive_index_at_589_nm_by_polarisation": {"across c": 2.18, "along c": 2.15}, "birefringence_at_long_wavelengths": 0.01, "birefringence_at_589_nm": 0.033, "abbe_number": null, "onset_of_direct_absorption_at_1_per_μm_eV": 2.38, "onset_above_band_gap_eV": 0.42, "onset_of_direct_absorption_at_10_per_μm_eV": 3.82, "direct_absorption_at_589_nm_per_μm": 0, "efficiency_of_an_ideal_solar_cell_0.5_μm_thick_by_direct_absorption_percent": 12.8}, "ground_state": {"method": "r²SCAN", "program": "dft", "energy_above_hull_meV_per_atom": 3, "magnetic_order": "none"}, "notes_on_the_results": {"notes": ["Every transition is moved up by 0.82 eV, which makes the least direct gap 2.07 eV, as in HSE06. The band gap in HSE06 is 1.97 eV, and without phonons nothing is absorbed between the two.", "The transition across r²SCAN's least direct gap, at M, is forbidden or nearly so: its Kane energy 2|p|²/m is under 0.01 eV. No transition at that point up to 3.0 eV higher has a mean Kane energy of 1 eV.", "Direct absorption that is under 1 per μm, but can still matter in a thick piece, begins at the least direct gap of 2.07 eV.", "Some polarisation reaches 1 per μm at 2.33 eV, and at 2.50 eV all of them do, a spread of 0.17 eV. By axis, it is first reached at 2.33 eV across c and 2.50 eV along c.", "Up to 9 eV, the mean ε₂, smoothed by 0.1 eV, has 5 peaks, of which the lowest in energy and the most prominent are 1.1 at 2.8 eV, 5.1 at 6.2 eV, 5.0 at 7.1 eV and 5.0 at 7.9 eV.", "The mean index rises by 0.1961 from 656 to 486 nm, for an Abbe number of 6.0, which doesn't count, since the crystal absorbs at or near those wavelengths.", "Sunlight (AM1.5G) offers 15.4 mA/cm² above the band gap of 1.97 eV, of which a film 500 nm thick on a mirror, with no reflection at its front, absorbs 8.4 by direct transitions. With only the radiative loss of a perfect absorber with that gap, a film's efficiency would be 12.8%."]}, "run_times": {"this_property": ["HSE06 single point with band energies (22 atoms, 75 k-points, bands at 5 k-points): 28 s on 16 vCPUs (Intel Xeon).", "r²SCAN single point with independent-particle optics (22 atoms, 75 k-points, 162 bands, k·p interpolation between the k-points): 75 s on 4 vCPUs (Intel Xeon).", "r²SCAN single point with independent-particle optics (22 atoms, 75 k-points, 1 k-point for the optics, 69 empty bands): 21 s on 4 vCPUs (Intel Xeon).", "Together these used 14 vCPU-minutes."]}}